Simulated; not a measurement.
{"formula": "Ba2YF7", "space_group": "P2_1/c", "property": "lattice thermal conductivity", "of": {"temperature_K": 600}, "method": {"name": "the phonons' Boltzmann equation with three-phonon, four-phonon and isotope scattering, and wave-like tunnelling between branches, on forces from r²SCAN", "program": "The DFT code, phono3py 4.13 and FourPhonon 1.3, with our own scripts for the force constants", "known_error": "In our tests near 300 K, some in PBEsol, crystals that were too anharmonic for this method or had imaginary modes came out at 0.3 to 4 times the measured value."}, "notes": ["The crystal is taken as perfectly ordered, and any mixing of its elements on one kind of site, as in a solid solution, would usually lower the conductivity, and greatly if their masses differ widely.", "An element's sites are numbered in the order in which the structure lists them.", "Wavevectors q are in the reciprocal axes of the conventional cell.", "The remaining notes are on the crystal's structure and ground state.", "The gap of a halide in r²SCAN is typically 25 to 35% too narrow, by our tests."], "caution": "Some of these results are doubtful; see the notes after them.", "values": {"conductivity_W_per_m_K": null}, "structure": {"cell": {"a": 5.78, "b": 13.051, "c": 8.791, "beta": 90.62}, "sites": [["Ba", "4e", 0.24, 0.0632, 0.3263], ["Ba", "4e", 0.2385, 0.7215, 0.4419], ["Y", "4e", 0.2777, 0.124, 0.7905], ["F", "4e", 0.0185, 0.1041, 0.5965], ["F", "4e", 0.0179, 0.2475, 0.3099], ["F", "4e", 0.2057, 0.5414, 0.2869], ["F", "4e", 0.2131, 0.1415, 0.0358], ["F", "4e", 0.3755, 0.5737, 0.6271], ["F", "4e", 0.491, 0.1049, 0.5807], ["F", "4e", 0.4916, 0.2334, 0.3032]], "relaxed_in": "r²SCAN", "starting_structure": "a calculated one from the Materials Project"}, "ground_state": {"method": "r²SCAN", "program": "dft", "energy_above_hull_meV_per_atom": 18, "magnetic_order": "none"}, "notes_on_the_results": {"notes": ["The conductivity isn't settled, since at 600 K the calculated widths of its phonons are on average 11.7% of their frequencies, and we trust this perturbation theory only up to 8%. The fitted force constants give no imaginary phonon.", "The solution itself came to 0.90 W/(m K), as a mean over directions. That and the figures below may be far off, and count as no values. In our tests, crystals that were too anharmonic mostly came out at 0.4 to 0.9 times their measured conductivities, but CuI at 4 times. The force constants were fitted to the forces in 70 randomly displaced supercells, with Born charges found by perturbation theory with r²SCAN.", "By direction, the solution came to 0.86 W/(m K) along a, 0.90 along b and 0.94 along c, and its principal values are 0.83, 0.90 and 0.97. The lowest lies 26° from a.", "The heat capacity is 2.43 MJ/(m³ K). In displacements as large as classical thermal motion's, the cubic forces are 29% of the harmonic ones. The strongest bonds set that figure, which says little of a loosely held atom. Over all the modes, most of which carry little heat, the phonons' widths are on average 11.7% of their frequencies. Four-phonon collisions make 20% of the scattering of those that carry the heat.", "Half of the heat is carried by phonons below 38 cm⁻¹, and nine tenths below 133, in a spectrum that reaches 451. Half is carried by free paths of over 7.2 nm, in modes that hold 0.44% of the heat capacity. Half is carried by phonons that are faster than 2.3 km/s, and half by those that live longer than 2.4 ps. These medians follow whichever modes still carry the heat, so more scattering can raise them.", "By frequency, in steps of 50 cm⁻¹ from zero, the shares of the heat are 65, 22, 3, 1, 1, 2 and 2%, with 3% above 350. By branch, counted from the lowest at each wavevector, the first 6 carry 24, 26, 13, 6, 8 and 2%, and the other 114 together 22%.", "These are the 8 modes with the largest shares of the heat on this mesh of 105 wavevectors, each with its number of equivalent wavevectors, its frequency, speed and lifetime, and their joint share: branch 3 at q = (0, 0, 1/5), ×2, 35 cm⁻¹, 4.4 km/s, 4.5 ps, 4.5%; branch 2 at q = (0, 0, 1/5), ×2, 20 cm⁻¹, 2.7 km/s, 11 ps, 4.0%; branch 2 at q = (1/7, 0, 0), ×2, 22 cm⁻¹, 2.6 km/s, 9.7 ps, 3.9%; branch 5 at q = (0, 1/3, 1/5), ×4, 51 cm⁻¹, 4.0 km/s, 2.3 ps, 3.8%; branch 2 at q = (0, 1/3, 0), ×2, 22 cm⁻¹, 2.6 km/s, 8.7 ps, 3.7%; branch 1 at q = (0, 0, 1/5), ×2, 18 cm⁻¹, 2.3 km/s, 12 ps, 3.2%; branch 1 at q = (0, 1/3, 0), ×2, 20 cm⁻¹, 2.3 km/s, 9.3 ps, 3.2%; branch 1 at q = (1/7, 0, 0), ×2, 21 cm⁻¹, 2.5 km/s, 8.0 ps, 3.0%. The modes nearest Γ also stand for the longer waves that the mesh misses, so their shares, and those of the lowest frequencies, depend on the mesh. The four-phonon rates are sampled at random, so the lifetime and share of a mode that is scattered mostly that way can be far off.", "It would be 12% higher without four-phonon scattering, the same with one isotope of each element, and the same by relaxation times. Tunnelling between modes gives 57% of it, or 0.52 W/(m K), which is left out of the shares of the heat above. Our own correction for the longest sound waves, which phono3py's mesh samples poorly, gives 9% of the conductivity. In grains of 100 nm, whose walls scatter every phonon, it is 0.86 W/(m K), or 96% as much. That includes 0.52 W/(m K) of tunnelling, which was calculated again with the walls' scattering added to the modes' widths. Of the heat in those grains, tunnelling aside, half is carried below 41 cm⁻¹ and nine tenths below 160, and the lowest three branches carry 59%. With tunnelling, the conductivity within such a grain is 0.82 W/(m K) along a, 0.87 along b and 0.89 along c. Tunnelling isn't calculated again for the mean values without four-phonon scattering and with one isotope of each element, but is held at 0.52 W/(m K).", "By the fitted force constants, the lowest optical mode at Γ is 53 cm⁻¹, moving the atoms mostly along c, with 60% of its kinetic energy on Ba (44% on Ba2 and 16% on Ba1), 21% on F and 19% on Y; and the lowest mode of the waves that double the cell, at q = (0, 1/2, 0), is 29 cm⁻¹, moving the atoms mostly along c, with 56% of its kinetic energy on Ba (28% on Ba1 and 28% on Ba2), 26% on F and 18% on Y. Under 40 cm⁻¹ the fit can be off by tens of cm⁻¹, and can hide a weak instability. A mode can be low because its atoms are heavy, so these shares needn't show which atom is held most loosely.", "At 600 K its phonons are strongly damped. Heat then also shifts their frequencies, which is left out, and can change the value by a third or more.", "A separate calculation of its harmonic spectrum, by frozen waves, found no imaginary mode at its own wavevectors.", "The remaining notes are on the crystal's structure and ground state.", "Learned potentials relaxed some other structures of this formula and put them higher, and DFT didn't calculate them, so one may still be lower."]}, "run_times": {"this_property": ["Drawing of randomly displaced supercells: 5 s on 4 vCPUs (Intel Xeon).", "r²SCAN single point, 74 runs: from 8 s (120 atoms, 2 k-points) to 63 s (160 atoms, 4 k-points) on 16 vCPUs, summing to 30 min.", "r²SCAN DFPT permittivity and Born charges with their ground state (40 atoms, 16 k-points, further k-points of its own for the field's response): 28 s on 16 vCPUs (AMD EPYC).", "phono3py and FourPhonon, phonon Boltzmann transport with three-phonon scattering and randomly sampled four-phonon processes, after a fit of force constants to given forces (40 atoms, 105 three-phonon q-points): 13 min on 16 vCPUs (Intel Xeon).", "Together these used 12 vCPU-hours."]}}